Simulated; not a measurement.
{"formula": "TiSnSe", "space_group": "P4/nmm", "property": "band gap", "method": {"name": "HSE06, without phonons or spin–orbit coupling", "program": "dft", "known_error": "In our tests HSE06 left no gap in two magnets that are measured to have one of about 1 eV or more."}, "notes": ["The calculation keeps the crystal's symmetry, so it could miss a gap that needs orbitals or charges to order, or atoms to pair."], "caution": "The crystal's structure or ground state is in some doubt; see the notes after the results.", "values": {"band_gap_eV": 0.0, "sizes_of_the_largest_moments_within_atomic_spheres_μB": {"Ti": 0.41}}, "structure": {"origin_choice": 2, "cell": {"a": 3.899, "c": 8.027}, "sites": [["Ti", "2c", 0.25, 0.25, 0.2829], ["Sn", "2a", 0.75, 0.25, 0], ["Se", "2c", 0.25, 0.25, 0.6182]], "relaxed_in": "r²SCAN", "starting_structure": "a guess, made by putting other elements into a known structure and scaling its cell"}, "ground_state": {"method": "r²SCAN", "program": "dft", "energy_above_hull_meV_per_atom": 287, "band_gap_eV": 0.0, "band_gap_with_spin_orbit_eV": 0.0, "magnetic_order": "ferromagnetic", "kind_of_order_is_decided_in_this_method": false}, "notes_on_the_results": {"notes": ["Neither spin has a gap at the Fermi level in HSE06.", "The remaining notes are on the crystal's structure and ground state.", "The magnetic order is undecided, since the lowest states are too close to rank with confidence. DFT often gives a metal weak moments that the real one lacks, so this one's may not be real."]}, "run_times": {"this_property": ["HSE06 single point with band energies (6 atoms, 128 k-points, bands at 5 k-points, spin-polarised): 31 s on 16 vCPUs (AMD EPYC).", "PBEsol+U single point, 3 runs (6 atoms, 18 k-points, spin-polarised): 6 to 8 s each on 4 vCPUs (AMD EPYC), summing to 22 s.", "PBEsol+U search for the lowest filling of the orbitals (6 atoms, 18 k-points, spin-polarised, light settings): 1.9 min on 4 vCPUs (AMD EPYC).", "PBEsol+U single point, 3 runs (6 atoms, 18 k-points, spin-polarised): 6 s each on 4 vCPUs (AMD EPYC), summing to 18 s.", "HSE06 single point (6 atoms, 128 k-points, spin-polarised): 28 s on 16 vCPUs (AMD EPYC).", "Together these used 26 vCPU-minutes."]}}